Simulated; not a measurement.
{"formula": "Ca2Fe2O7", "space_group": "Fd-3m", "property": "magnetic moments under pressure", "method": {"name": "r²SCAN+U (U = 2.5 eV on Fe), from cells of slightly less and more volume with the shape and atoms relaxed, at 0 K", "program": "dft", "known_error": "In our tests of r²SCAN on three strongly magnetic metals, the net moment's fall with pressure was within 12% of the measured one in two of them, but three times too small in YFe₂, and in 29 crystals whose d ln m/d ln V was 1 or more, another meta-GGA found no magnetic order in half, and typically differed by a factor of two in the rest."}, "notes": ["The remaining notes are on the crystal's structure and ground state.", "r²SCAN+U can choose the wrong magnetic order, or give one to a crystal that really has none."], "caution": "The crystal's structure or ground state is in some doubt; see the notes after the results.", "values": {"log_moment_slope_with_log_volume": 1.03, "hydrostatic_bulk_modulus_GPa": 143}, "structure": {"origin_choice": 2, "cell": {"a": 9.927}, "sites": [["Ca", "16c", 0, 0, 0], ["Fe", "16d", 0.5, 0.5, 0.5], ["O", "8a", 0.125, 0.125, 0.125], ["O", "48f", 0.4306, 0.125, 0.125]], "relaxed_in": "r²SCAN+U (U = 2.5 eV on Fe)", "starting_structure": "a guess, made by putting other elements into another crystal's structure, and relaxing or resizing it with learned potentials"}, "ground_state": {"method": "r²SCAN+U", "program": "dft", "energy_above_hull_meV_per_atom": 145, "magnetic_order": "ferromagnetic"}, "notes_on_the_results": {"notes": ["With 2% less and more volume (steps of 0.02 in ln V), and the shape and atoms relaxed, in the same magnetic order, the pressure changes by +2.99 and −2.72 GPa, which is a bulk modulus of 143 GPa.", "The integral of the spin density's size, which is 0.72 μB per atom, changes by −2.03% when squeezed and by +2.08% when stretched, so d ln m/d ln V is 1.03. The net moment doesn't change.", "The remaining notes are on the crystal's structure and ground state.", "Another structure of this formula, one built by analogy with a form of Ca₂Os₂O₇, in space group Imma, lies 10 meV per atom below the crystal.", "The crystal comes out as a metal with its U, which suits insulators: a U favours moments, and an order of charges or orbitals that would open a gap can be missed."]}, "run_times": {"this_property": ["r²SCAN+U relaxation in a fixed cell, 3 runs (22 atoms, 7×7×7 k-mesh, spin-polarised): from 13 s (1 step) to 21 s (3 steps) on 16 vCPUs (AMD EPYC), summing to 49 s."]}}